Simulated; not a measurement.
{"formula": "Ba2ScTaO6", "space_group": "Fm-3m", "property": "point defect", "of": {"defect": "W on Ta's site"}, "method": {"name": "HSE06 supercell at one k-point, with the atoms held where r²SCAN left them after a search in PBEsol, and corrected for its size", "program": "VASP 6.6.1, with our DFT code for the band gap and the permittivities, and pydefect 0.10.1 for the correction"}, "notes": ["Each charge's spin was chosen at a k-point that splits degenerate levels, and in PBEsol unless another came close there, so a higher one may be the true one. Only the nearest neighbours are listed, so longer bonds may be left out.", "In such a compound of Ta, HSE06's gap may be too wide as well as too narrow, and the levels' depths err with it.", "Spin–orbit coupling is left out, though it is strong in the 5d shell of W, so any level or spin that involves that shell is less sure.", "The remaining notes are on the crystal's structure and ground state.", "In a wide-gap oxide of Ti, V, Nb, Ta, Mo or W, the gap in r²SCAN is typically 0 to 15% below the measured edge of absorption, by our tests."], "caution": "Some of these results are doubtful; see the notes after them.", "structure": {"cell": {"a": 8.237}, "sites": [["Ba", "8c", 0.25, 0.25, 0.25], ["Sc", "4a", 0, 0, 0], ["Ta", "4b", 0.5, 0.5, 0.5], ["O", "24e", 0.2574, 0, 0]], "relaxed_in": "r²SCAN", "starting_structure": "a calculated one from the Materials Project"}, "values": {"host_band_gap_eV": 4.66, "stable_charges": [1, 0, -1, -2], "transition_levels": [{"charges": "+1/0", "above_valence_band_eV": 3.58, "below_conduction_band_eV": 1.08}, {"charges": "0/-1", "above_valence_band_eV": 4.01, "below_conduction_band_eV": 0.65}, {"charges": "-1/-2", "above_valence_band_eV": 4.39, "below_conduction_band_eV": 0.26}]}, "ground_state": {"method": "r²SCAN", "program": "our DFT code", "energy_above_hull_meV_per_atom": 0, "magnetic_order": "none"}, "notes_on_the_results": {"notes": ["Charges from +1 to −3 were calculated, in a supercell of 60 atoms whose images lie 10.1 Å apart. There, at one mean-value k-point, away from Γ, VASP relaxed 18 defect structures with PBEsol, and then, with r²SCAN, the best at each charge that the defect held. A relaxation stops, often at its first step in the second functional, once it is predicted to gain under 4 meV more in the first or 8 meV in the second, and that gain is counted. One that runs out of steps may have up to 50 meV left. The size correction (after Kumagai and Oba) uses a static permittivity of 38.", "VASP then ran HSE06 on five of the defect's structures and on the perfect cell, with the atoms held. Those are the states that were stable in r²SCAN or might become so, with any other spin that lay lowest in PBEsol but that neither of the two could hold, and the hybrid hasn't tested any other charge. The valence-band top is the perfect cell's highest level, moved by r²SCAN's step from its k-point to the true top, and the gap of 4.7 eV is HSE06's by our DFT code. These values leave out spin–orbit coupling, which narrows the ground state's gap by 0.07 eV.", "As the Fermi level rises through the gap, the defect's charge goes from +1 to 0, then −1, then −2. (+1/0) lies 3.58 eV above the valence-band top and 1.08 eV below the conduction-band bottom. (0/−1) lies 4.01 eV above the valence-band top and 0.65 eV below the conduction-band bottom. (−1/−2) lies 4.39 eV above the valence-band top and 0.26 eV below the conduction-band bottom.", "Counting from the valence-band top, the study from r²SCAN's energies, in the same gap, has (+1/0) at 3.74 eV; (0/−1) at 4.06 eV; (−1/−2) at 4.32 eV.", "At a charge of +1, it has 6 O at 1.94 Å, where Ta had 6 O at 2.00 Å. At a charge of 0, with one unpaired electron and 81% of the atoms' spin on one W, it has 6 O at 1.93 to 2.02 Å, where Ta had 6 O at 2.00 Å. At a charge of −1, with two unpaired electrons and 86% of the atoms' spin on one W, it has 6 O at 2.01 to 2.08 Å, where Ta had 6 O at 2.00 Å. At a charge of −2, with three unpaired electrons and 83% of the atoms' spin on one W, it has 6 O at 2.07 Å, where Ta had 6 O at 2.00 Å.", "In HSE06 some of the charge is in a band at a charge of −3, so that state is left out.", "Where W has a partly filled d or f shell, its levels are less sure, since its structures and spins come from semilocal functionals, and a hybrid too can misplace such a shell. That near the conduction-band bottom, and at so high a charge, (−1/−2) may not lie in the gap at all, given the error of the correction for the cell's size."], "on_the_method": {"known_error": "Twenty donors' levels were 0.13 eV from measured ones on average, but the eight deeper than 0.1 eV were 0.3 off and the worst 1.2."}}, "run_times": {"this_property": ["Our DFT code, HSE06 single point (10 atoms, 4×4×4 k-mesh): 11 s on 16 vCPUs (AMD EPYC).", "Our DFT code, r²SCAN single point with band energies (10 atoms, 5×5×5 k-mesh, bands at 4 k-points): 7 s on 4 vCPUs (AMD EPYC).", "Our DFT code, r²SCAN DFPT Γ-point phonons, permittivity and Born charges with their ground state (10 atoms, 4×4×4 k-mesh, further k-points of its own for the field's response): 33 s on 4 vCPUs (AMD EPYC).", "pydefect, finite-size charge corrections, 25 runs: 2 to 5 s each on 4 vCPUs, summing to 71 s.", "Its runs, timed or not, include those on the perfect crystal, and the semilocal search for the defect's structures."]}}